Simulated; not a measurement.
{"formula": "MgMn2S4", "space_group": "P2/m", "property": "phonon spectrum", "method": {"name": "harmonic phonons by finite displacements in r²SCAN", "program": "The DFT code for the forces and phonopy 4.13 for the dynamical matrices, with our own scripts for the force constants, their interpolation and the sums", "known_error": "In our tests of r²SCAN on magnetic insulators, mostly with a U, the highest optical frequency at Γ, without any longitudinal shift, was typically 1% from the measured one and at worst 35% (17 crystals), and the entropy, which lacks the spins' part, up to 22% too low (4). Those tests had phonopy's usual interpolation, and not this one, which hasn't been tested against measurement. It's least sure for the softest sound waves, which it can make too stiff or too soft, and so for the displacements, above all in layers, chains or molecules."}, "notes": ["The force constants are from frozen waves at 8 distinct wavevectors, on a superlattice that is at least 6 Å across.", "Its magnetic state has less symmetry than its space group, as has any distortion that comes with it, which can split modes, and where it makes two kinds of one named point, the softer is listed.", "The LO–TO splitting is from Born charges and ε∞ found by perturbation theory with PBEsol+U, on the crystal as relaxed in PBEsol+U, with a U of 3.9 eV on Mn, so the longitudinal modes and the highest frequency are less sure than the rest.", "The optical frequencies at Γ are without the shift of the longitudinal modes.", "The sums over the modes are given whether or not the crystal survives to each temperature, and leave out anharmonicity, thermal expansion and the spins' part.", "An instability between the calculated wavevectors could be missed, as could a weak one to a uniform strain.", "The Debye temperature is that of a Debye spectrum with the same mean frequency, and can lie far from the usual one, which rests on the sound waves.", "Wavevectors q are in the reciprocal axes of the conventional cell.", "The remaining notes are on the crystal's structure and ground state.", "r²SCAN can choose the wrong magnetic order, or give one to a crystal that really has none."], "caution": "Some of these results are doubtful; see the notes after them.", "structure": {"cell": {"a": 6.032, "b": 3.404, "c": 6.354, "beta": 91.73}, "sites": [["Mg", "1a", 0, 0, 0], ["Mn", "1d", 0.5, 0, 0], ["Mn", "1f", 0, 0.5, 0.5], ["S", "2m", 0.205, 0, 0.6658], ["S", "2n", 0.2886, 0.5, 0.1599]], "relaxed_in": "r²SCAN", "starting_structure": "a calculated one from the Materials Project"}, "values": {"has_imaginary_modes": null, "highest_frequency_cm-1": 382, "optical_frequencies_at_gamma_cm-1": [35, 67, 110, 151, 159, 181, 201, 227, 246, 265, 269, 271, 307, 310, 330, 341, 366, 380], "highest_longitudinal_frequency_at_gamma_cm-1": 382, "frequencies_at_zone_boundary_cm-1": {"q = (1/2, 0, 0)": [5, 68, 74, 79, 99, 131, 137, 138, 162, 204, 225, 257, 269, 269, 302, 309, 310, 339, 345, 349, 382], "q = (1/2, 0, 1/2)": [27, 61, 85, 91, 101, 115, 135, 137, 152, 206, 230, 255, 263, 272, 292, 308, 319, 341, 348, 363, 373], "q = (0, 0, 1/2)": [53, 60, 61, 75, 85, 100, 124, 158, 189, 203, 224, 247, 268, 268, 284, 306, 311, 338, 348, 367, 373], "q = (0, 1/2, 1/2)": [65, 67, 120, 151, 156, 158, 181, 192, 194, 206, 218, 230, 247, 254, 308, 314, 322, 322, 341, 341, 363], "q = (0, 1/2, 0)": [66, 76, 127, 152, 161, 162, 186, 187, 189, 215, 222, 234, 248, 264, 294, 298, 329, 333, 338, 348, 353], "q = (1/2, 1/2, 1/2)": [72, 94, 123, 145, 151, 156, 180, 181, 193, 215, 225, 234, 262, 264, 285, 303, 321, 331, 339, 339, 362], "q = (1/2, 1/2, 0)": [73, 84, 129, 148, 154, 177, 177, 182, 193, 216, 219, 227, 257, 261, 303, 307, 319, 328, 339, 345, 346]}, "dispersion_cm-1": {"(ζ, 0, 0)": {"ζ = 0": [0, 0, 0, 44, 82, 110, 158, 159, 181, 206, 227, 247, 265, 269, 294, 307, 311, 330, 341, 368, 382], "ζ = 1/8*": [17, 25, 32, 49, 83, 109, 154, 156, 184, 202, 228, 248, 266, 269, 296, 307, 310, 331, 340, 366, 382], "ζ = 1/4*": [21, 45, 49, 74, 88, 108, 148, 149, 183, 198, 227, 252, 268, 269, 298, 307, 311, 334, 340, 361, 382], "ζ = 3/8*": [13, 59, 68, 79, 103, 112, 141, 144, 171, 202, 226, 255, 269, 269, 301, 307, 311, 339, 340, 355, 382], "ζ = 1/2": [5, 68, 74, 79, 99, 131, 137, 138, 162, 204, 225, 257, 269, 269, 302, 309, 310, 339, 345, 349, 382]}, "(0, ζ, 0)": {"ζ = 0": [0, 0, 0, 35, 67, 111, 151, 164, 181, 201, 227, 246, 265, 269, 271, 309, 325, 330, 349, 366, 380], "ζ = 1/8*": [36, 43, 54, 72, 76, 133, 149, 164, 190, 194, 227, 252, 261, 269, 276, 303, 327, 328, 354, 360, 373], "ζ = 1/4*": [54, 65, 92, 105, 130, 149, 161, 171, 184, 209, 230, 248, 254, 270, 286, 298, 325, 329, 346, 358, 358], "ζ = 3/8*": [64, 72, 120, 148, 149, 164, 164, 180, 183, 216, 234, 243, 253, 268, 278, 308, 324, 329, 338, 350, 357], "ζ = 1/2": [66, 76, 127, 152, 161, 162, 186, 187, 189, 215, 222, 234, 248, 264, 294, 298, 329, 333, 338, 348, 353]}, "(0, 0, ζ)": {"ζ = 0": [0, 0, 0, 41, 87, 110, 151, 159, 181, 203, 227, 246, 265, 269, 271, 307, 311, 339, 341, 370, 381], "ζ = 1/8*": [16, 23, 30, 45, 86, 108, 148, 159, 183, 202, 227, 246, 266, 269, 272, 307, 310, 340, 341, 370, 380], "ζ = 1/4*": [31, 44, 49, 59, 85, 102, 140, 159, 186, 202, 226, 247, 268, 268, 276, 307, 310, 339, 344, 369, 377], "ζ = 3/8*": [45, 57, 63, 65, 92, 94, 130, 158, 188, 203, 225, 247, 268, 268, 281, 306, 311, 338, 347, 367, 374], "ζ = 1/2": [53, 60, 61, 75, 85, 100, 124, 158, 189, 203, 224, 247, 268, 268, 284, 306, 311, 338, 348, 367, 373]}}, "density_of_states": {"bin_width_cm-1": 20, "percent_of_modes": [0, 1, 3, 6, 3, 4, 5, 8, 6, 6, 4, 5, 6, 8, 7, 4, 9, 9, 4, 0]}, "mean_frequency_cm-1": 220, "mean_frequency_by_element_cm-1": {"Mg": 241, "Mn": 174, "S": 238}, "debye_temperature_of_the_mean_frequency_K": 422, "widest_gap_cm-1": 0, "zero_point_energy_meV_per_atom": 40.9, "vibrational_free_energy_meV_per_atom": {"50 K": 41, "100 K": 38, "200 K": 23, "298 K": -1, "600 K": -118, "1000 K": -330}, "vibrational_entropy_J_per_K_mol_atoms": {"50 K": 2.6, "100 K": 8.3, "200 K": 19.6, "298 K": 28.1, "600 K": 44.5, "1000 K": 57.1}, "isochoric_heat_capacity_J_per_K_mol_atoms": {"50 K": 4.9, "100 K": 12.2, "200 K": 19.9, "298 K": 22.4, "600 K": 24.3, "1000 K": 24.7}, "isochoric_specific_heat_at_298_K_J_per_g_K": 0.598, "mean_on_site_force_constant_N_per_m": {"Mg": 94, "Mn": 138, "S": 120}, "rms_displacement_along_one_axis_at_298_K_Å": null, "rms_displacement_along_one_axis_at_0_K_Å": null, "rms_displacement_by_axis_at_298_K_Å": null}, "ground_state": {"method": "r²SCAN", "program": "dft", "energy_above_hull_meV_per_atom": 77, "magnetic_order": "antiferromagnetic"}, "notes_on_the_results": {"notes": ["For the interpolation, each force constant, apart from the dipoles' part, which is summed by Ewald's method, is shared among its pair's periodic images, with weights that fall as the seventh power of their distance, and the shares are then adjusted to meet Born and Huang's conditions of rotational invariance and zero stress. That leaves the modes at the superlattice's own wavevectors as they were calculated.", "The mode of 5 cm⁻¹ at q = (1/2, 0, 0) is within the calculation's noise of zero, and so might be imaginary.", "The zone's boundary is listed only where a wave doubles the cell. The softest mode there has 74% of its kinetic energy on Mn and 18% on S. Mn moves furthest.", "The spectrum has no gap wider than 6 cm⁻¹.", "A mode at Γ or on the zone's boundary is too soft, beside the calculation's noise, to be sure of its frequency or that it's real, so the displacements are unsettled and may be far off, and the sums at 50 to 200 K are less sure than the rest.", "The forces are those of its calculated antiferromagnetic order at 0 K.", "The dispersion's lines are in the reciprocal axes of the conventional cell, and run from Γ up to the wave that doubles the primitive cell. A point with * is interpolated, which is least sure for the lowest branches, and can make a real mode imaginary, or an imaginary one real. At ζ = 0 the longitudinal modes have their shift for that direction. On a superlattice under 10 Å across, a low mode with * can be off by half or more, as one was in our test of HfVGe.", "The remaining notes are on the crystal's structure and ground state.", "The crystal's relaxation began in space group Pm with 7 atoms in the primitive cell, and ended within 0.03 Å of the higher symmetry of space group P2/m.", "Another structure of this formula, one from the Materials Project in space group Imma, lies 35 meV per atom below the crystal.", "In its magnetic order, a distortion shifts atoms by up to 0.01 Å, which is averaged out in the structure that is given.", "Without a U, the gap in r²SCAN of a compound with moments on an open d shell can be several times too narrow."]}, "run_times": {"this_property": ["r²SCAN single point, 103 runs (spin-polarised): from 16 s (14 atoms, 192 k-points) to 95 s (28 atoms, 96 k-points) on 16 vCPUs (Intel Xeon), summing to 89 min.", "PBEsol+U single point, 4 runs (14 atoms, spin-polarised): from 11 s (3×3×3 k-mesh, light settings) to 26 s (48 k-points) on 4 vCPUs (Intel Xeon), summing to 64 s.", "PBEsol+U single point (14 atoms, 6×6×6 k-mesh, spin-polarised): 32 s on 16 vCPUs (Intel Xeon).", "PBEsol+U search for the lowest filling of the orbitals, 2 runs (14 atoms, 12 k-points, spin-polarised, light settings): 8 to 18 s each on 4 vCPUs (Intel Xeon).", "PBEsol+U relaxation, 2 runs (14 atoms, spin-polarised): 26 s (180 k-points, 2 steps) and 32 s (80 k-points, 8 steps) on 16 vCPUs (Intel Xeon).", "PBEsol+U single point with band energies, 3 runs (14 atoms, 180 k-points, spin-polarised): from 31 s (bands at 45 k-points) to 63 s (bands at 259 k-points) on 16 vCPUs (Intel Xeon), summing to 2.2 min.", "PBEsol+U DFPT permittivity and Born charges with their ground state (14 atoms, 180 k-points, further k-points of its own for the field's response, spin-polarised): 4.5 min on 16 vCPUs (Intel Xeon).", "phonopy, phonon spectrum and thermal properties from given force constants (7 atoms): 2 s on 4 vCPUs (AMD EPYC).", "phonopy, phonon spectrum and thermal properties from given force constants (7 atoms): 8 s on 1 vCPU (Intel Xeon).", "phonopy, phonon density of states from given force constants (7 atoms): 3 s on 1 vCPU (Intel Xeon).", "phonopy, phonon dispersion from given force constants (7 atoms): 1 s on 1 vCPU (Intel Xeon).", "Together these used 26 vCPU-hours."]}}